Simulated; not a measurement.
{"formula": "CsTa3O6(SeO3)2", "space_group": "P-3m1", "property": "point defect", "of": {"defect": "C on O's site", "site": ["O", "6i", 0.4925, 0.5075, 0.8233]}, "method": {"name": "DD-RSH-CAM supercell at one k-point, with the atoms held where r²SCAN left them after a search in PBEsol, and corrected for its size", "program": "VASP 6.6.1, with our DFT code for the band gap and the permittivities, and pydefect 0.10.1 for the correction", "known_error": "Four deep acceptors' levels were 0.4 to 1.2 eV deeper than measured."}, "notes": ["The remaining notes are on the crystal's structure and ground state.", "In a wide-gap oxide of Ti, V, Nb, Ta, Mo or W, the gap in r²SCAN is typically 0 to 15% below the measured edge of absorption, by our tests."], "caution": "Some of these results are doubtful; see the notes after them.", "values": {"host_band_gap_eV": 5.78, "stable_charges": [4, 2, -2], "further_charges_may_be_stable": true, "transition_levels": [{"charges": "+4/+2", "above_valence_band_eV": 3.58, "below_conduction_band_eV": 2.19}, {"charges": "+2/-2", "above_valence_band_eV": 4.51, "below_conduction_band_eV": 1.27}]}, "structure": {"cell": {"a": 5.549, "c": 10.662}, "sites": [["Cs", "1a", 0, 0, 0], ["Ta", "1b", 0, 0, 0.5], ["Ta", "2d", "1/3", "2/3", 0.3016], ["Se", "2d", "1/3", "2/3", 0.7501], ["O", "6i", 0.1658, 0.8342, 0.3918], ["O", "6i", 0.4925, 0.5075, 0.8233]], "relaxed_in": "r²SCAN", "starting_structure": "a measured one from the Crystallography Open Database"}, "ground_state": {"method": "r²SCAN", "program": "our DFT code", "energy_above_hull_meV_per_atom": 0, "magnetic_order": "none"}, "notes_on_the_results": {"notes": ["Charges from +4 to −2 were calculated, in a supercell of 54 atoms whose images lie 9.6 Å apart. There, at one mean-value k-point, away from Γ, VASP relaxed 28 defect structures with PBEsol, and then, with r²SCAN, the best at each charge that the defect held. A relaxation stops, often at its first step in the second functional, once it is predicted to gain under 4 meV more in the first or 8 meV in the second, and that gain is counted. One that runs out of steps may have up to 50 meV left. The size correction (after Kumagai and Oba) uses a static permittivity of 8 to 61 by axis. Of two sites it is on the one that is lowest at a charge of −2, by 1.86 eV in PBEsol. Its other charges were started only there, and on another site its levels may differ.", "VASP then ran DD-RSH-CAM on seven of the defect's structures and on the perfect cell, with the atoms held. Those are the states that were stable in r²SCAN or might become so, and the hybrid hasn't tested any other charge. The valence-band top is the perfect cell's highest level, moved by r²SCAN's step from its k-point to the true top, and the gap of 5.8 eV is DD-RSH-CAM's by our DFT code. These values leave out spin–orbit coupling, which narrows the ground state's gap by 0.08 eV. DD-RSH-CAM's share of exact exchange falls from 100% at short range to 26% at long range, which is the inverse of the crystal's electronic permittivity, and is half way between at 0.4 Å. Where a band edge is made of d levels whose shell isn't full, DD-RSH-CAM's gap can be far too wide: by 1 to 3 eV in the monoxides from MnO to NiO (Liu et al., 2020, J. Phys.: Condens. Matter 32, 015502). In our tests it is 0.7 eV too wide in TiO₂, whose shell is empty, and in LiCoO₂, whose cobalt has no moment, it is 6.5 eV where HSE06 gives 4.2.", "As the Fermi level rises through the gap, the defect's charge goes from +4 to +2, then −2. (+4/+2) lies 3.58 eV above the valence-band top and 2.19 eV below the conduction-band bottom. It takes more than one electron at once (negative U), and there the charge +3 lies 0.53 eV higher. (+2/−2) lies 4.51 eV above the valence-band top and 1.27 eV below the conduction-band bottom. It takes more than one electron at once (negative U), and there the charge +1 lies 1.22 eV higher by a hydrogen-like estimate, 0 lies 2.43 eV higher and −1 lies 0.88 eV higher.", "Counting from the valence-band top, the study from r²SCAN's energies, in HSE06's gap of 4.1 eV, has (+4/+2) at 2.55 eV; (+2/−2) at 3.27 eV. That puts (+4/+2) 1.59 eV and (+2/−2) 0.88 eV below HSE06's conduction-band bottom.", "At a charge of −2, it has 1 O at 1.20 Å, where O had 1 Se at 1.72 Å and 1 Ta at 2.14 Å (of which 1 Ta is now 2.34 Å away and 1 Se is now 2.18 Å away), and one O atom has moved 3.3 Å off its site. At a charge of +2, it has 2 O at 1.26 Å and 1 Se at 1.91 Å, where O had 1 Se at 1.72 Å and 1 Ta at 2.14 Å (of which 1 Ta is now 4.34 Å away), and lies 2.3 Å off the site, and one Se atom has moved 1.1 Å off its site. At a charge of +4, it has 2 O at 1.24 Å, where O had 1 Se at 1.72 Å and 1 Ta at 2.14 Å (of which 1 Ta is now 4.02 Å away and 1 Se is now 2.12 Å away), and lies 2.1 Å off the site, and one Se atom has moved 1.6 Å off its site.", "At a charge of −2, DD-RSH-CAM leaves a force of 2.7 eV/Å, net of any in the perfect cell, on an atom, so that state might gain up to some tenths of an eV by relaxing.", "No charge more positive than +4 was calculated, though it may reach one, so a level may be missing. At a charge of +2 and +4 it has moved so far that it is really an interstitial beside a vacancy. Only the nearest neighbours are listed, so longer bonds may be left out."]}, "run_times": {"this_property": ["Our DFT code, r²SCAN DFPT permittivity and Born charges with their ground state (18 atoms, 48 k-points, further k-points of its own for the field's response): 12 s on 16 vCPUs (AMD EPYC).", "Our DFT code, RPA@r²SCAN dielectric matrix at one q-point with its ground state (18 atoms, 4 k-points, 1,186 empty bands, 150 eV screening cutoff): 25 s on 16 vCPUs (Intel Xeon).", "Our DFT code, DD-RSH-CAM single point (18 atoms, 36 k-points): 34 s on 16 vCPUs (AMD EPYC).", "Our DFT code, DD-RSH-CAM's screened stand-in single point with band energies (18 atoms, 36 k-points, bands at 1 k-point): 2.0 min on 16 vCPUs (Intel Xeon).", "Our DFT code, r²SCAN single point (18 atoms, 48 k-points): 10 s on 4 vCPUs (Intel Xeon).", "Our DFT code, HSE06 single point with band energies (18 atoms, 36 k-points, bands at 1 k-point): 47 s on 16 vCPUs (AMD EPYC).", "Our DFT code, r²SCAN single point with band energies (18 atoms, 81 k-points, bands at 4 k-points): 12 s on 4 vCPUs (Intel Xeon).", "Our DFT code, r²SCAN DFPT Γ-point phonons, permittivity and Born charges with their ground state (18 atoms, 48 k-points, further k-points of its own for the field's response): 40 s on 16 vCPUs (AMD EPYC).", "pydefect, finite-size charge corrections, 34 runs: 2 to 4 s each on 4 vCPUs, summing to 86 s.", "Its runs, timed or not, include those on the perfect crystal, and the semilocal search for the defect's structures."]}}